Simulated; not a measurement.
{"material": "ZrO2 with Y on 6.25% of the cation sites and compensating vacancies on 1.56% of the O sites, stress-free", "wanted": "its permittivity, stiffness and piezoelectric constants", "series": ["Fluorite oxides with 2 Y on cation sites and 1 anion vacancy, in a cell of 32 formula units, stress-free: the host changes", "ZrO2 with 2 X on cation sites and 1 anion vacancy, in a cell of 32 formula units, stress-free: the element X changes", "ZrO2 with 2n Y on cation sites and n anion vacancies, in a cell of 32 formula units, stress-free: the number n changes", "ZrO2 with 2 Y on cation sites and 1 anion vacancy, in a cell of 32 formula units, stress-free: the dopants' arrangement changes"], "method": "Plane-wave PAW DFT in our DFT code, at 0 K, in a neutral periodic cell of 32 formula units, Zr30Y2O63, with a smooth cutoff centred at 570 eV (510 in HSE06). Structures were searched with the learned potential PET-MAD, and relaxed on the forces of r²SCAN+rVV10. The cations are in one fixed quasi-random arrangement. Vacancies and guest anions are on the lowest sites that a search of each stress-free phase found. The search for the tetragonal phase leans against forms in which Hf and Zr lose their eighth bond, so such a form can lie lower. The cell's edges are relaxed and its angles held, but for the monoclinic one. Values in r²SCAN, PBEsol, LDA and HSE06 are each relaxed again in that functional, on its own lattice. Gaps are between the last filled and the first empty level on four k-points that include Γ, after a search for lower electronic states. Optical permittivities and Born charges are by perturbation theory, on k-points that our DFT code refines. The ions' harmonic response, the stiffness and the Berry phases are by finite differences on the k-point (¼, ¼, ¼), and in HSE06 on those four points.", "definitions": "Permittivities are relative and at fixed strain, stiffnesses are at fixed field, and piezoelectric constants are the proper ones. All are those of one domain, with no part from moving walls, hopping defects or a change of phase. Axes 1, 2 and 3 are x, y and z, which lie along or near each cell's a, b and c. In the polar phase a is the long axis, and c points along the polarisation as counted from the fluorite structure. The tetragonal phase has a cell like the fluorite's, and its fourfold axis is that of its largest shift, which is usually a. d33f is along c, with the plane across it clamped. A mean is a third of the trace. The effective polar frequency is that at which one vibration with all the Born charges' strength would give the ions' part of the permittivity. The shifts are means along axis 3, for a field or a strain along it, and linearity is tested only there. Coordinations are Hoppe's effective ones.", "known_errors": ["Mean errors of r²SCAN+rVV10 against measurements at room temperature, with marks that were set beforehand: monoclinic and polar fluorites' static permittivity, 17% on 4 values (mark 25%); bulk yttria-stabilised zirconia's static permittivity, 21% on 4 values (mark 20%) and 44% on 1 change with doping, which misses; doped tetragonal and cubic films' static permittivity, 41% on 6 values (mark 25%), which misses; yttria-stabilised zirconia's optical permittivity, 9% on 1 value (mark 10%).", "For HfO2 and its alloys alone, the sizes were off by these amounts: static permittivity −31 to +145% (8 values).", "For ZrO2 and its alloys alone, the sizes were off by these amounts: static permittivity −11 to +27% (6 values); optical permittivity +9% (1 value).", "Laboratories differ by up to about half on these permittivities. Stiffnesses, piezoelectric constants, strained films and uncompensated vacancies weren't checked against measurements.", "Against denser k-meshes, in one or two doped cells, the semilocal permittivities, stiffnesses and e33 moved by 0.2% at most, and the shears' e by under 2%, but the one k-point splits tetragonal HfO2's two equal principal values by up to 6%.", "In 16 polar cells VASP, along our DFT code's patterns of shifts, differed on average by 2.9% in the ions' part of ε33, 3.7% in e33 and 0.6% in C33.", "In 3 doped hafnias, the standard deviation between two or three quasi-random arrangements was 0 to 2% in the monoclinic phase's mean static permittivity, 1 to 5% in the polar one's, 18 to 39% in the tetragonal one's and 7 to 43% in e33.", "In 5 doped zirconias, the standard deviation between two or three quasi-random arrangements was 0 to 1% in the monoclinic phase's mean static permittivity, 1 to 10% in the polar one's, 2 to 7% in the tetragonal one's and 3 to 32% in e33."], "phases": {"polar orthorhombic (Pca2₁)": {"mean_static_permittivity": {"r²SCAN+rVV10": 25.3, "r²SCAN": 26.0, "PBEsol": 26.5, "LDA": 25.0, "HSE06": 25.0}, "static_permittivity_11_22_33": {"r²SCAN+rVV10": [21.2, 26.3, 28.3], "r²SCAN": [21.7, 27.4, 29.0], "PBEsol": [22.4, 28.3, 29.0], "LDA": [21.1, 26.3, 27.7], "HSE06": [20.9, 26.3, 27.9]}, "mean_optical_permittivity": {"r²SCAN+rVV10": 4.97, "r²SCAN": 4.94, "PBEsol": 5.42, "LDA": 5.4, "HSE06": 4.6}, "e33_C_per_m2": {"r²SCAN+rVV10": -1.52, "r²SCAN": -1.31, "PBEsol": -1.39, "LDA": -1.63, "HSE06": -1.2}, "e31_C_per_m2": {"r²SCAN+rVV10": -1.26, "r²SCAN": -1.51, "PBEsol": -1.14, "LDA": -0.71, "HSE06": -1.58}, "e32_C_per_m2": {"r²SCAN+rVV10": -1.79, "r²SCAN": -1.75, "PBEsol": -1.65, "LDA": -1.62, "HSE06": -1.63}, "e15_C_per_m2": {"r²SCAN+rVV10": -0.18, "r²SCAN": -0.23, "PBEsol": -0.18, "LDA": -0.08, "HSE06": -0.25}, "e24_C_per_m2": {"r²SCAN+rVV10": 0.71, "r²SCAN": 0.71, "PBEsol": 0.75, "LDA": 0.77, "HSE06": 0.62}, "d33_pm_per_V": {"r²SCAN+rVV10": -2.6, "r²SCAN": -1.7, "PBEsol": -2.4, "LDA": -3.5, "HSE06": -1.4}, "d31_pm_per_V": {"r²SCAN+rVV10": -1.3, "r²SCAN": -2.7, "PBEsol": -1.1, "LDA": 0.8, "HSE06": -3.3}, "d32_pm_per_V": {"r²SCAN+rVV10": -3.4, "r²SCAN": -3.2, "PBEsol": -3.3, "LDA": -3.4, "HSE06": -2.7}, "d15_pm_per_V": {"r²SCAN+rVV10": -2.3, "r²SCAN": -3.2, "PBEsol": -2.5, "LDA": -1.0, "HSE06": -3.5}, "d24_pm_per_V": {"r²SCAN+rVV10": 8.7, "r²SCAN": 8.9, "PBEsol": 9.9, "LDA": 9.6, "HSE06": 7.5}, "d33f_pm_per_V": {"r²SCAN+rVV10": -4.12, "r²SCAN": -3.52, "PBEsol": -3.9, "LDA": -4.4, "HSE06": -3.09}, "C11_C22_C33_GPa": {"r²SCAN+rVV10": [357, 374, 369], "r²SCAN": [337, 373, 372], "PBEsol": [347, 363, 358], "LDA": [380, 382, 371], "HSE06": [335, 388, 388]}, "C23_C13_C12_GPa": {"r²SCAN+rVV10": [125, 112, 145], "r²SCAN": [125, 104, 134], "PBEsol": [124, 113, 143], "LDA": [133, 131, 163], "HSE06": [129, 101, 133]}, "C44_C55_C66_GPa": {"r²SCAN+rVV10": [82, 77, 111], "r²SCAN": [80, 72, 106], "PBEsol": [76, 73, 106], "LDA": [80, 80, 114], "HSE06": [83, 70, 107]}, "Hill_bulk_and_shear_moduli_GPa": {"r²SCAN+rVV10": [207, 100], "r²SCAN": [201, 97], "PBEsol": [203, 95], "LDA": [220, 100], "HSE06": [203, 99]}, "gap_eV": {"r²SCAN+rVV10": 3.73, "r²SCAN": 3.81, "PBEsol": 3.34, "LDA": 3.31, "HSE06": 4.93}, "lattice_constants_A": {"r²SCAN+rVV10": [5.281, 5.076, 5.111], "r²SCAN": [5.296, 5.088, 5.125], "PBEsol": [5.265, 5.066, 5.099], "LDA": [5.22, 5.032, 5.06], "HSE06": [5.278, 5.073, 5.111]}, "what_explains_them_in_r²SCAN+rVV10": {"volume_per_cation_site_A3": 34.25, "density_g_per_cm3": 5.942, "by_element": {"Y": {"coordination": 6.4, "bond_A": 2.26, "bader_charge_e": 2.24, "mean_born_charge_e": 3.99, "shift_against_O_pm_per_MV_per_cm": 1.25, "shift_against_O_pm_per_percent_of_strain": -1.8}, "Zr": {"coordination": 6.6, "bond_A": 2.144, "bader_charge_e": 2.69, "mean_born_charge_e": 5.34, "shift_against_O_pm_per_MV_per_cm": 0.98, "shift_against_O_pm_per_percent_of_strain": -1.11}, "O": {"coordination": 3.4, "bond_A": 2.148, "bader_charge_e": -1.35, "mean_born_charge_e": -2.67}}, "largest_shear_stress_that_the_held_shape_leaves_GPa": 0.5, "anions'_mean_polar_shift_A": 0.269, "vacancies'_and_guest_anions'_sites": [{"what": "anion vacancy", "bonded_sites": ["Y", "Zr", "Zr"], "nearest_dopant_A": 2.0}], "effective_polar_frequency_per_cm": 298, "ions'_part_of_the_permittivity_33": {"linear": 23.4, "between fields of ±1 MV/cm": 23.4}, "with_the_ions_clamped": {"e33_C_per_m2": 0.61, "C33_GPa": 416}, "ions'_part_of_e33_C_per_m2": {"linear": -2.12, "between strains of ±0.5%": -2.13}}}, "tetragonal (P4₂/nmc)": {"mean_static_permittivity": {"r²SCAN+rVV10": 40.9, "r²SCAN": 46.6, "PBEsol": 43.3, "LDA": 35.7, "HSE06": 43.4}, "static_permittivity's_principal_values": {"r²SCAN+rVV10": [20.8, 50.4, 51.4], "r²SCAN": [20.6, 57.8, 61.3], "PBEsol": [22.6, 52.6, 54.6], "LDA": [23.5, 40.2, 43.4], "HSE06": [20.9, 53.5, 55.8]}, "mean_optical_permittivity": {"r²SCAN+rVV10": 5.04, "r²SCAN": 5.01, "PBEsol": 5.51, "LDA": 5.51, "HSE06": 4.67}, "Hill_bulk_and_shear_moduli_GPa": {"r²SCAN+rVV10": [193, 78]}, "gap_eV": {"r²SCAN+rVV10": 4.53, "r²SCAN": 4.55, "PBEsol": 3.96, "LDA": 3.91, "HSE06": 5.69}, "lattice_constants_A": {"r²SCAN+rVV10": [5.181, 5.097, 5.103], "r²SCAN": [5.206, 5.108, 5.114], "PBEsol": [5.158, 5.084, 5.09], "LDA": [5.095, 5.045, 5.053], "HSE06": [5.18, 5.09, 5.096]}, "share_of_Hf_and_Zr_with_eight_bonds_of_those_that_vacancies_allow": {"r²SCAN+rVV10": 0.99, "r²SCAN": 0.99, "PBEsol": 0.99, "LDA": 0.99, "HSE06": 0.99}, "what_explains_them_in_r²SCAN+rVV10": {"volume_per_cation_site_A3": 33.69, "density_g_per_cm3": 6.041, "by_element": {"Y": {"coordination": 7.7, "bond_A": 2.314, "bader_charge_e": 2.26, "mean_born_charge_e": 3.99, "shift_against_O_pm_per_MV_per_cm": 1.5}, "Zr": {"coordination": 6.8, "bond_A": 2.159, "bader_charge_e": 2.7, "mean_born_charge_e": 5.42, "shift_against_O_pm_per_MV_per_cm": 1.8}, "O": {"coordination": 3.4, "bond_A": 2.167, "bader_charge_e": -1.36, "mean_born_charge_e": -2.71}}, "largest_shear_stress_that_the_held_shape_leaves_GPa": 0.4, "anions'_mean_tetragonal_shift_along_a_b_c_A": [0.22, 0.0, 0.05], "vacancies'_and_guest_anions'_sites": [{"what": "anion vacancy", "bonded_sites": ["Zr", "Zr", "Zr", "Zr"], "nearest_dopant_A": 4.0}], "effective_polar_frequency_per_cm": 227, "ions'_part_of_the_permittivity_33": {"linear": 45.5, "between fields of ±1 MV/cm": 45.6}}}, "monoclinic (P2₁/c)": {"mean_static_permittivity": {"r²SCAN+rVV10": 19.3, "r²SCAN": 19.7, "PBEsol": 20.2, "LDA": 19.0, "HSE06": 19.0}, "static_permittivity's_principal_values": {"r²SCAN+rVV10": [16.3, 20.0, 21.6], "r²SCAN": [16.7, 20.3, 22.0], "PBEsol": [17.1, 20.8, 22.6], "LDA": [16.0, 19.6, 21.4], "HSE06": [16.4, 19.4, 21.0]}, "mean_optical_permittivity": {"r²SCAN+rVV10": 4.78, "r²SCAN": 4.75, "PBEsol": 5.19, "LDA": 5.18, "HSE06": 4.43}, "Hill_bulk_and_shear_moduli_GPa": {"r²SCAN+rVV10": [182, 87]}, "gap_eV": {"r²SCAN+rVV10": 4.02, "r²SCAN": 4.07, "PBEsol": 3.59, "LDA": 3.54, "HSE06": 5.22}, "lattice_constants_A": {"r²SCAN+rVV10": [5.328, 5.169, 5.227], "r²SCAN": [5.354, 5.187, 5.228], "PBEsol": [5.32, 5.162, 5.214], "LDA": [5.268, 5.121, 5.182], "HSE06": [5.342, 5.181, 5.205]}, "what_explains_them_in_r²SCAN+rVV10": {"angles_deg": [90.0, 90.0, 99.2], "volume_per_cation_site_A3": 35.53, "density_g_per_cm3": 5.73, "by_element": {"Y": {"coordination": 6.8, "bond_A": 2.27, "bader_charge_e": 2.24, "mean_born_charge_e": 3.93, "shift_against_O_pm_per_MV_per_cm": 0.54}, "Zr": {"coordination": 6.6, "bond_A": 2.139, "bader_charge_e": 2.68, "mean_born_charge_e": 5.26, "shift_against_O_pm_per_MV_per_cm": 0.57}, "O": {"coordination": 3.4, "bond_A": 2.145, "bader_charge_e": -1.35, "mean_born_charge_e": -2.63}}, "largest_shear_stress_that_the_held_shape_leaves_GPa": 0.4, "vacancies'_and_guest_anions'_sites": [{"what": "anion vacancy", "bonded_sites": ["Zr", "Zr", "Zr"], "nearest_dopant_A": 3.6}], "effective_polar_frequency_per_cm": 346, "ions'_part_of_the_permittivity_33": {"linear": 15.1, "between fields of ±1 MV/cm": 15.1}}}}, "changes": {"from": "ZrO2, stress-free", "the polar phase's mean static permittivity": {"r²SCAN+rVV10": 0.3, "r²SCAN": 0.2, "PBEsol": 0.1, "LDA": 0.5, "HSE06": 0.2, "methods_agree_on_the_sign": "too close to tell"}, "the polar phase's e33, in C/m²": {"r²SCAN+rVV10": 0.14, "r²SCAN": 0.17, "PBEsol": 0.17, "LDA": 0.15, "HSE06": 0.21, "methods_agree_on_the_sign": "yes"}, "the polar phase's d33 with its plane clamped, in pm/V": {"r²SCAN+rVV10": 0.31, "r²SCAN": 0.38, "PBEsol": 0.39, "LDA": 0.36, "HSE06": 0.47, "methods_agree_on_the_sign": "yes"}, "the tetragonal phase's mean static permittivity": {"r²SCAN+rVV10": -7.8, "r²SCAN": -10.2, "PBEsol": -8.2, "LDA": -4.5, "HSE06": -8.9, "methods_agree_on_the_sign": "yes"}, "the monoclinic phase's mean static permittivity": {"r²SCAN+rVV10": -0.5, "r²SCAN": -0.4, "PBEsol": -0.4, "LDA": -0.5, "HSE06": -0.2, "methods_agree_on_the_sign": "too close to tell"}}, "r²SCAN+rVV10_structure_of_the_polar_phase": {"cell_A": [[10.561, 0.0, 0.0], [0.0, 10.153, 0.0], [0.0, 0.0, 10.223]], "fractional_positions": {"Y": "0.9880 0.9953 0.9967; 0.7652 0.4862 0.7414", "Zr": "0.9850 0.9910 0.5019; 0.0168 0.7556 0.7501; 0.0178 0.7581 0.2497; 0.9843 0.4913 0.9997; 0.9858 0.4911 0.4971; 0.0149 0.2582 0.7505; 0.0165 0.2599 0.2500; 0.7646 0.9877 0.7470; 0.7676 0.9948 0.2543; 0.7411 0.7681 0.0176; 0.7363 0.7593 0.4980; 0.7658 0.4916 0.2504; 0.7352 0.2579 0.0016; 0.7351 0.2549 0.4974; 0.4848 0.9922 0.9971; 0.4839 0.9944 0.4968; 0.4975 0.7628 0.7408; 0.5136 0.7583 0.2486; 0.4865 0.4901 0.0040; 0.4877 0.4880 0.5040; 0.5153 0.2556 0.7515; 0.5152 0.2586 0.2500; 0.2597 0.9932 0.7502; 0.2653 0.9922 0.2481; 0.2353 0.7567 0.9999; 0.2332 0.7580 0.4982; 0.2672 0.4886 0.7511; 0.2673 0.4916 0.2526; 0.2333 0.2613 0.0042; 0.2344 0.2573 0.5000", "O": "0.8572 0.8495 0.8729; 0.8840 0.8522 0.6249; 0.8674 0.8569 0.3771; 0.8797 0.8529 0.1325; 0.9291 0.5961 0.8249; 0.8244 0.5931 0.5566; 0.9359 0.5887 0.3138; 0.8131 0.5895 0.0642; 0.8715 0.3461 0.8772; 0.8862 0.3527 0.6205; 0.8648 0.3567 0.3737; 0.8847 0.3606 0.1263; 0.9294 0.0874 0.8019; 0.8123 0.0838 0.5644; 0.9338 0.0925 0.3231; 0.8127 0.0961 0.0798; 0.6143 0.8599 0.8737; 0.6292 0.8895 0.6240; 0.6140 0.8914 0.3748; 0.6335 0.9002 0.1264; 0.5854 0.6437 0.5984; 0.6834 0.6609 0.3203; 0.5729 0.6578 0.0713; 0.6139 0.3905 0.8764; 0.6297 0.3802 0.6193; 0.6165 0.3949 0.3734; 0.6346 0.3924 0.1259; 0.6778 0.1478 0.8280; 0.5670 0.1532 0.5735; 0.6798 0.1589 0.3223; 0.5627 0.1602 0.0705; 0.3609 0.8578 0.8714; 0.3799 0.8595 0.6190; 0.3640 0.8563 0.3709; 0.3883 0.8571 0.1205; 0.4458 0.5923 0.8274; 0.3284 0.5983 0.5796; 0.4352 0.5937 0.3287; 0.3217 0.5931 0.0764; 0.3664 0.3566 0.8756; 0.3849 0.3560 0.6259; 0.3677 0.3577 0.3773; 0.3834 0.3565 0.1271; 0.4328 0.0858 0.8179; 0.3160 0.0920 0.5715; 0.4329 0.0916 0.3207; 0.3181 0.0895 0.0682; 0.1189 0.8853 0.8685; 0.1337 0.8932 0.6216; 0.1153 0.8937 0.3744; 0.1407 0.8876 0.1273; 0.1865 0.6534 0.8219; 0.0722 0.6558 0.5722; 0.1833 0.6571 0.3238; 0.0663 0.6606 0.0689; 0.1174 0.3941 0.8755; 0.1369 0.3937 0.6257; 0.1175 0.3930 0.3750; 0.1359 0.4018 0.1264; 0.1791 0.1563 0.8270; 0.0676 0.1594 0.5697; 0.1850 0.1593 0.3214; 0.0720 0.1709 0.0777"}}, "run_times": ["one phase's search with PET-MAD, and its r²SCAN+rVV10 relaxations in our DFT code, 3 runs (95 atoms): 616 to 722 s each on 4 vCPUs (AMD EPYC).", "one phase's search with PET-MAD, and its r²SCAN+rVV10 relaxations in our DFT code, 3 runs (95 atoms): 904 to 1,061 s each on 8 vCPUs (AMD EPYC).", "r²SCAN+rVV10 relaxations and responses to fields and strains, for 3 phases, in our DFT code (95 atoms): 3,267 s on 8 vCPUs (AMD EPYC).", "the phases relaxed again in r²SCAN, in our DFT code, with steps from PET-MAD (95 atoms): 160 s on 4 vCPUs (AMD EPYC).", "r²SCAN relaxations and responses to fields and strains, for 3 phases, in our DFT code (95 atoms): 1,824 s on 8 vCPUs (AMD EPYC).", "the phases relaxed again in PBEsol, in our DFT code, with steps from PET-MAD (95 atoms): 129 s on 4 vCPUs (AMD EPYC).", "PBEsol relaxations and responses to fields and strains, for 3 phases, in our DFT code (95 atoms): 1,176 s on 8 vCPUs (AMD EPYC).", "the phases relaxed again in LDA, in our DFT code, with steps from PET-MAD (95 atoms): 175 s on 4 vCPUs (AMD EPYC).", "LDA relaxations and responses to fields and strains, for 3 phases, in our DFT code (95 atoms): 1,167 s on 8 vCPUs (AMD EPYC).", "HSE06 relaxations and responses to fields and strains, for 3 phases, in our DFT code (95 atoms): 341 s on one H100."]}